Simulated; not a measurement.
{"formula": "CoGaF5", "space_group": "C2/c", "property": "infrared spectrum", "method": {"name": "r²SCAN+U (U = 2.3 eV on Co), from the harmonic vibrations at Γ and the Born charges, with those charges from Berry phases, and with the electronic permittivity in HSE06", "program": "dft", "known_error": "In our tests of r²SCAN on 200 measured infrared and Raman lines of 41 crystals, half of the frequencies were within 1.6% and nine in ten within 7%, soft ones worst, but no intensity was compared with a measurement; none of those tests was on a magnet."}, "notes": ["In our tests HSE06's electronic permittivity was 5% below the measured one in MnO, and 7 to 25% below PBEsol+U's in four oxides.", "By symmetry, the optical modes are 8Ag + 10Bg, seen in Raman spectra alone; and 10Au + 11Bu, seen in infrared spectra alone.", "Only a few kinds of bond are examined in naming a mode's motion, so it may also stretch others.", "The lines are at their harmonic, transverse frequencies. Stability away from Γ wasn't calculated. Intensities are areas, averaged over directions and for a mole of the formula as it's written. A relative one has the largest as 100, and is null where symmetry forbids the line. Brackets give the direction of the field that is absorbed. Only the main shares of the kinetic energy are given.", "The remaining notes are on the crystal's structure and ground state.", "In our tests on five chlorides and bromides, the gap in r²SCAN with a U was up to 1.5 eV too narrow. We have tested no fluoride, whose gap may be several eV too narrow.", "r²SCAN+U can choose the wrong magnetic order, or give one to a crystal that really has none."], "values": {"infrared_active_lines": 21, "strongest_line_cm-1": 593, "its_intensity_km_per_mol": 439, "total_intensity_km_per_mol": 1817, "highest_polar_longitudinal_frequency_cm-1": 701, "lines": [{"frequency_cm-1": 49, "symmetry": "Bg", "relative_intensity": null, "raman_active": true, "kinetic_energy": "F 96%"}, {"frequency_cm-1": 58, "symmetry": "Bu (⊥ b)", "relative_intensity": 19, "raman_active": false, "kinetic_energy": "F 51%, Co 32%, Ga 17%"}, {"frequency_cm-1": 66, "symmetry": "Bg", "relative_intensity": null, "raman_active": true, "kinetic_energy": "F 99%"}, {"frequency_cm-1": 111, "symmetry": "Bg", "relative_intensity": null, "raman_active": true, "kinetic_energy": "Co 55%, F 45%"}, {"frequency_cm-1": 111, "symmetry": "Ag", "relative_intensity": null, "raman_active": true, "kinetic_energy": "F 99%"}, {"frequency_cm-1": 133, "symmetry": "Bu (⊥ b)", "relative_intensity": 5, "raman_active": false, "kinetic_energy": "F 51%, Co 30%, Ga 18%"}, {"frequency_cm-1": 133, "symmetry": "Au (∥ b)", "relative_intensity": 4, "raman_active": false, "kinetic_energy": "F 90%"}, {"frequency_cm-1": 152, "symmetry": "Bu (⊥ b)", "relative_intensity": 0, "raman_active": false, "kinetic_energy": "F 95%"}, {"frequency_cm-1": 156, "symmetry": "Ag", "relative_intensity": null, "raman_active": true, "kinetic_energy": "F 84%, Co 16%"}, {"frequency_cm-1": 161, "symmetry": "Au (∥ b)", "relative_intensity": 4, "raman_active": false, "kinetic_energy": "F 85%"}, {"frequency_cm-1": 167, "symmetry": "Ag", "relative_intensity": null, "raman_active": true, "kinetic_energy": "Co 67%, F 33%"}, {"frequency_cm-1": 176, "symmetry": "Au (∥ b)", "relative_intensity": 35, "raman_active": false, "kinetic_energy": "F 63%, Co 35%"}, {"frequency_cm-1": 182, "symmetry": "Bu (⊥ b)", "relative_intensity": 32, "raman_active": false, "kinetic_energy": "F 51%, Ga 46%"}, {"frequency_cm-1": 192, "symmetry": "Ag", "relative_intensity": null, "raman_active": true, "kinetic_energy": "F 88%"}, {"frequency_cm-1": 208, "symmetry": "Au (∥ b)", "relative_intensity": 3, "raman_active": false, "kinetic_energy": "F 53%, Ga 34%"}, {"frequency_cm-1": 224, "symmetry": "Bu (⊥ b)", "relative_intensity": 26, "raman_active": false, "kinetic_energy": "F 71%"}, {"frequency_cm-1": 233, "symmetry": "Bg", "relative_intensity": null, "raman_active": true, "kinetic_energy": "Co 67%, F 33%"}, {"frequency_cm-1": 241, "symmetry": "Bu (⊥ b)", "relative_intensity": 9, "raman_active": false, "kinetic_energy": "F 74%"}, {"frequency_cm-1": 252, "symmetry": "Au (∥ b)", "relative_intensity": 0, "raman_active": false, "kinetic_energy": "F 67%, Ga 31%"}, {"frequency_cm-1": 256, "symmetry": "Bg", "relative_intensity": null, "raman_active": true, "kinetic_energy": "F 70%, Co 30%"}, {"frequency_cm-1": 275, "symmetry": "Au (∥ b)", "relative_intensity": 0, "raman_active": false, "kinetic_energy": "Ga 66%, F 24%"}, {"frequency_cm-1": 277, "symmetry": "Ag", "relative_intensity": null, "raman_active": true, "kinetic_energy": "F 98%"}, {"frequency_cm-1": 278, "symmetry": "Bu (⊥ b)", "relative_intensity": 35, "raman_active": false, "kinetic_energy": "F 54%, Ga 42%"}, {"frequency_cm-1": 282, "symmetry": "Bg", "relative_intensity": null, "raman_active": true, "kinetic_energy": "F 75%, Co 25%"}, {"frequency_cm-1": 298, "symmetry": "Bg", "relative_intensity": null, "raman_active": true, "kinetic_energy": "F 93%"}, {"frequency_cm-1": 309, "symmetry": "Au (∥ b)", "relative_intensity": 14, "raman_active": false, "kinetic_energy": "F 72%, Ga 28%"}, {"frequency_cm-1": 316, "symmetry": "Ag", "relative_intensity": null, "raman_active": true, "kinetic_energy": "F 100%"}, {"frequency_cm-1": 337, "symmetry": "Bu (⊥ b)", "relative_intensity": 0, "raman_active": false, "kinetic_energy": "Ga 46%, Co 45%"}, {"frequency_cm-1": 378, "symmetry": "Au (∥ b)", "relative_intensity": 12, "raman_active": false, "kinetic_energy": "Ga 57%, F 34%"}, {"frequency_cm-1": 438, "symmetry": "Bg", "relative_intensity": null, "raman_active": true, "kinetic_energy": "F 100%", "motion": "stretches Ga–F"}, {"frequency_cm-1": 441, "symmetry": "Ag", "relative_intensity": null, "raman_active": true, "kinetic_energy": "F 99%", "motion": "stretches Co–F and Ga–F"}, {"frequency_cm-1": 478, "symmetry": "Bg", "relative_intensity": null, "raman_active": true, "kinetic_energy": "F 94%", "motion": "stretches Ga–F and Co–F"}, {"frequency_cm-1": 481, "symmetry": "Bu (⊥ b)", "relative_intensity": 42, "raman_active": false, "kinetic_energy": "F 82%, Ga 17%", "motion": "stretches Ga–F"}, {"frequency_cm-1": 510, "symmetry": "Au (∥ b)", "relative_intensity": 50, "raman_active": false, "kinetic_energy": "F 83%, Ga 17%", "motion": "stretches Ga–F"}, {"frequency_cm-1": 548, "symmetry": "Bu (⊥ b)", "relative_intensity": 15, "raman_active": false, "kinetic_energy": "F 91%", "motion": "stretches Ga–F"}, {"frequency_cm-1": 593, "symmetry": "Bu (⊥ b)", "relative_intensity": 100, "raman_active": false, "kinetic_energy": "F 85%", "motion": "stretches Ga–F and Co–F"}, {"frequency_cm-1": 609, "symmetry": "Au (∥ b)", "relative_intensity": 10, "raman_active": false, "kinetic_energy": "F 86%", "motion": "stretches Ga–F"}, {"frequency_cm-1": 613, "symmetry": "Ag", "relative_intensity": null, "raman_active": true, "kinetic_energy": "F 100%", "motion": "stretches Ga–F and Co–F"}, {"frequency_cm-1": 645, "symmetry": "Bg", "relative_intensity": null, "raman_active": true, "kinetic_energy": "F 96%", "motion": "stretches Ga–F and Co–F"}]}, "structure": {"cell": {"a": 8.36, "b": 6.108, "c": 7.324, "beta": 115.33}, "sites": [["Co", "4e", 0, 0.4692, 0.25], ["Ga", "4a", 0, 0, 0], ["F", "4e", 0, 0.0989, 0.25], ["F", "8f", 0.034, 0.2984, 0.9654], ["F", "8f", 0.2413, 0.0507, 0.6317]], "relaxed_in": "r²SCAN+U (U = 2.3 eV on Co)", "starting_structure": "a calculated one from the Alexandria database"}, "ground_state": {"method": "r²SCAN+U", "program": "dft", "energy_above_hull_meV_per_atom": 57, "magnetic_order": "antiferromagnetic"}, "notes_on_the_results": {"notes": ["The Born charges, as means over directions and each element's atoms, are 2.35 for Co, 3.19 for Ga and −1.11 for F. A line's dipole needn't follow from the mean Born charges, since their principal values run from −1.85 to −0.66 for F."]}, "run_times": {"this_property": ["r²SCAN+U finite-difference Γ-point phonons with their ground state (14 atoms, 60 k-points, spin-polarised): 20 min on 16 vCPUs (AMD EPYC).", "r²SCAN+U single point with Berry-phase polarisation (14 atoms, 100 k-points, spin-polarised): 33 s on 4 vCPUs (Intel Xeon).", "r²SCAN+U single point with Berry-phase polarisation, 21 runs (14 atoms, 100 k-points, spin-polarised): 11 to 37 s each on 16 vCPUs, summing to 9.5 min.", "HSE06 single point (14 atoms, 16 k-points, spin-polarised): 66 s on 16 vCPUs (Intel Xeon).", "HSE06 DFPT permittivity and Born charges with their ground state (14 atoms, 16 k-points, further k-points of its own for the field's response, spin-polarised): 4.6 min on 16 vCPUs (Intel Xeon).", "Together these used 9.4 vCPU-hours."]}}